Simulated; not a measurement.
{"series": "Cr through sheets with one chalcogen vacancy in the upper face", "what_changes": "the sheet", "about": "These values are gathered from the members' own records, and the series may have further members that aren't given here. A pair of members is compared in the methods that have both. The methods disagree on it if two put it in opposite orders, each by more than any stated margin, and it's otherwise too close to tell if one is within that margin. Signs are counted likewise. A percentage is null where the mean size is within the margin. Agreement between methods doesn't show that they're right.", "quantities": [{"quantity": "the barrier for one neutral atom to pass through, from where it lands on the upper face (0 where it falls into the opening; a low one can hide a deep trap, as it leaves out the energy to get away), in eV", "methods_and_checks": ["Plane-wave PAW DFT in our DFT code, on a neutral, free-standing sheet. r²SCAN+rVV10 (in TaS₂ and NbS₂, rev-vdW-DF2) relaxed the minima and paths, which the learned potential PET-MAD-S 1.6 proposed, and the other functionals are single points at its structures. The barriers are unchecked, as we found no measured one for a metal's passage through a known opening. Against related measurements, mostly on supported sheets or bulk crystals, r²SCAN+rVV10 missed two of our marks. Taking a top under the free atom's energy plus 0.3 eV as passable, it gave 4 of 5 reported outcomes (3 of them inferred with DFT's help), but not the only one that was blocked, Au at bilayer silica. For K on graphene it gave a binding 46% (0.46 eV) stronger, and a height just over 7% lower, than those on graphite, against marks of 25% and 7%. It met our marks on 6 bond lengths in graphene's holes (1.2% off on average; 4 are EXAFS fits of N-doped carbon powders) and on adatoms' sites and magnetism (5 of 6 right, but not Co's site). The search can miss a lower path or minimum. A second one, with other random starts and twice the effort, moved 5 of 58 random cases' barriers by over 0.1 eV: one down by 0.4 eV (53%), and four up by 8 to 14%. Another learned potential led DFT to a barrier over 0.1 eV lower in 2 of 27 (by 4 to 5%), and to such a deeper minimum in 1 of 28 (by 7% of its binding). Cells about twice as large moved 10 barriers by 0.05 eV on average (1.5% of their mean, but 45% of the smallest), and their binding energies by up to 7%, though the cases that depend most on the k-mesh weren't among them. In 4 cases VASP, on the same structures, differed by up to 0.02 eV in the barrier (at most 8%) and up to 0.13 eV in the binding energy (29% of that one)."], "members": [{"member": "monolayer 1H-MoSe₂", "note": "In r²SCAN+rVV10 the cell's moment is 4 μB at the upper landing and 2 at the top, so the barrier assumes that the spin changes freely on the way.", "r²SCAN+rVV10": 3.06, "HSE06+rVV10": 3.54, "rev-vdW-DF2": 2.51, "RPBE": 2.73}, {"member": "monolayer 1H-MoS₂", "note": "In r²SCAN+rVV10 the cell's moment is 4 μB at the upper landing and 0 at the top, so the barrier assumes that the spin changes freely on the way.", "r²SCAN+rVV10": 3.78, "HSE06+rVV10": 4.47, "rev-vdW-DF2": 2.93, "RPBE": 3.42}, {"member": "monolayer 1H-MoTe₂", "note": "On the way from below the atom meets a trap, out of which it has to climb about 2.7 eV in r²SCAN+rVV10, more than the barrier from that side.", "r²SCAN+rVV10": 2.94, "HSE06+rVV10": 3.06, "rev-vdW-DF2": 2.65, "RPBE": 2.77}, {"member": "monolayer 1H-NbS₂", "note": "In rev-vdW-DF2 the cell's moment is 4 μB at the upper landing and 1 at the top, so the barrier assumes that the spin changes freely on the way.", "rev-vdW-DF2": 2.01, "r²SCAN+rVV10": 2.72, "RPBE": 1.96}, {"member": "monolayer 1H-TaS₂", "note": "A trap lies on the path, out of which the atom has to climb about 2.3 eV in rev-vdW-DF2, more than the barrier from above. In rev-vdW-DF2 the cell's moment is 3 μB at the upper landing and 1 at the top, so the barrier assumes that the spin changes freely on the way.", "rev-vdW-DF2": 1.93, "r²SCAN+rVV10": 2.56, "RPBE": 2.0}, {"member": "monolayer 1H-WSe₂", "note": "In r²SCAN+rVV10 the cell's moment is 4 μB at the upper landing and 2 at the top, so the barrier assumes that the spin changes freely on the way.", "r²SCAN+rVV10": 3.11, "HSE06+rVV10": 3.77, "rev-vdW-DF2": 2.55, "RPBE": 2.83}, {"member": "monolayer 1H-WS₂", "note": "In r²SCAN+rVV10 the cell's moment is 4 μB at the upper landing and 0 at the top, so the barrier assumes that the spin changes freely on the way.", "r²SCAN+rVV10": 4.58, "HSE06+rVV10": 5.44, "rev-vdW-DF2": 3.74, "RPBE": 4.29}, {"member": "monolayer 1T-HfSe₂", "note": "From below the atom can stop at a height of -2.2 Å, but a way that never rises more than 0.1 eV above that leads on to a minimum that is 0.13 eV lower, in r²SCAN+rVV10 on the coarser k-mesh. So that minimum is taken as the landing. In r²SCAN+rVV10 the cell's moment is 4 μB at the upper landing and 6 at the top, so the barrier assumes that the spin changes freely on the way. The finer k-mesh moved r²SCAN+rVV10's barrier from 1.13 to 1.37 eV, so it probably depends on the cell's size too. On that mesh the guest leaves a band partly filled, which at this coverage costs an energy that a lone atom wouldn't pay.", "r²SCAN+rVV10": 1.37, "HSE06+rVV10": 1.5, "rev-vdW-DF2": 1.16, "RPBE": 1.43}, {"member": "monolayer 1T-HfS₂", "note": "In r²SCAN+rVV10 the cell's moment is 4 μB at the upper landing and 6 at the top, so the barrier assumes that the spin changes freely on the way.", "r²SCAN+rVV10": 2.07, "HSE06+rVV10": 2.28, "rev-vdW-DF2": 1.86, "RPBE": 2.19}, {"member": "monolayer 1T-PtSe₂", "r²SCAN+rVV10": 2.1, "HSE06+rVV10": 2.15, "rev-vdW-DF2": 1.93, "RPBE": 1.78}, {"member": "monolayer 1T-PtS₂", "note": "On the way from below the atom meets a trap, out of which it has to climb about 2.8 eV in r²SCAN+rVV10, more than the barrier from that side. In r²SCAN+rVV10 the cell's moment is 4 μB at the upper landing and 2 at the top, so the barrier assumes that the spin changes freely on the way.", "r²SCAN+rVV10": 2.12, "HSE06+rVV10": 2.49, "rev-vdW-DF2": 1.81, "RPBE": 1.94}, {"member": "monolayer 1T-SnS₂", "note": "A trap lies on the path, out of which the atom has to climb about 1.4 eV in r²SCAN+rVV10, more than the barrier from above. On the way from below the atom meets a trap, out of which it has to climb about 2.3 eV in r²SCAN+rVV10, more than the barrier from that side.", "r²SCAN+rVV10": 0.93, "HSE06+rVV10": 1.25, "rev-vdW-DF2": 0.37, "RPBE": 0.28}, {"member": "monolayer 1T-TiS₂", "note": "In r²SCAN+rVV10 the cell's moment is 2 μB at the upper landing and 0 at the top, so the barrier assumes that the spin changes freely on the way.", "r²SCAN+rVV10": 1.46, "HSE06+rVV10": 1.62, "rev-vdW-DF2": 0.95, "RPBE": 1.12}, {"member": "monolayer 1T-ZrS₂", "note": "A trap lies on the path, out of which the atom has to climb about 2.0 eV in r²SCAN+rVV10, more than the barrier from above. In r²SCAN+rVV10 the cell's moment is 4 μB at the upper landing and 2 at the top, so the barrier assumes that the spin changes freely on the way.", "r²SCAN+rVV10": 1.76, "HSE06+rVV10": 1.83, "rev-vdW-DF2": 1.34, "RPBE": 1.4}, {"member": "monolayer GaS", "note": "A trap lies on the path, out of which the atom has to climb about 3.0 eV in r²SCAN+rVV10, more than the barrier from above. On the way from below the atom meets a trap, out of which it has to climb about 1.8 eV in r²SCAN+rVV10, more than the barrier from that side.", "r²SCAN+rVV10": 2.54, "HSE06+rVV10": 2.66, "rev-vdW-DF2": 1.96, "RPBE": 2.01}, {"member": "monolayer GaSe", "note": "A trap lies on the path, out of which the atom has to climb about 2.1 eV in r²SCAN+rVV10, more than the barrier from above. On the way from below the atom meets a trap, out of which it has to climb about 1.5 eV in r²SCAN+rVV10, more than the barrier from that side. The highest hop stays outside the sheet, on one face, so the crossing itself is easier than the barrier. In r²SCAN+rVV10 the opening holds the atom 2.2 eV more tightly than the perfect sheet does, so getting away costs more than passing.", "r²SCAN+rVV10": 1.37, "HSE06+rVV10": 1.25, "rev-vdW-DF2": 1.18, "RPBE": 1.2}, {"member": "monolayer InSe", "note": "A trap lies on the path, out of which the atom has to climb about 1.2 eV in r²SCAN+rVV10, more than the barrier from above. On the way from below the atom meets a trap, out of which it has to climb about 1.2 eV in r²SCAN+rVV10, more than the barrier from that side.", "r²SCAN+rVV10": 0.78, "HSE06+rVV10": 0.84, "rev-vdW-DF2": 0.69, "RPBE": 0.82}], "agreement": {"margin": 0.1, "all methods": {"on_each_member's_sign": {"agree": 17, "disagree": 0}, "on_each_pair's_order": {"agree": 112, "disagree": 9, "too_close_to_tell": 15}}, "rev-vdW-DF2 against r²SCAN+rVV10": {"on_each_member's_sign": {"agree": 17, "disagree": 0}, "on_each_pair's_order": {"agree": 118, "disagree": 2, "too_close_to_tell": 16}, "mean_difference": -0.452, "mean_absolute_difference_as_percent_of_the_mean_size": 19.6, "mean_absolute_difference_in_changes_between_members_as_percent_of_their_mean_size": 23.8}, "RPBE against r²SCAN+rVV10": {"on_each_member's_sign": {"agree": 17, "disagree": 0}, "on_each_pair's_order": {"agree": 116, "disagree": 4, "too_close_to_tell": 16}, "mean_difference": -0.299, "mean_absolute_difference_as_percent_of_the_mean_size": 14.1, "mean_absolute_difference_in_changes_between_members_as_percent_of_their_mean_size": 23.7}, "HSE06+rVV10 against r²SCAN+rVV10": {"on_each_member's_sign": {"agree": 15, "disagree": 0}, "on_each_pair's_order": {"agree": 97, "disagree": 0, "too_close_to_tell": 8}, "mean_difference": 0.279, "mean_absolute_difference_as_percent_of_the_mean_size": 13.0, "mean_absolute_difference_in_changes_between_members_as_percent_of_their_mean_size": 25.4}}}, {"quantity": "the atom's binding energy in the deepest minimum that was found at the opening with the sheet's atoms in their places, from the free atom (positive where it binds), in eV", "methods_and_checks": ["Plane-wave PAW DFT in our DFT code, on a neutral, free-standing sheet. r²SCAN+rVV10 (in TaS₂ and NbS₂, rev-vdW-DF2) relaxed the minima and paths, which the learned potential PET-MAD-S 1.6 proposed, and the other functionals are single points at its structures. The barriers are unchecked, as we found no measured one for a metal's passage through a known opening. Against related measurements, mostly on supported sheets or bulk crystals, r²SCAN+rVV10 missed two of our marks. Taking a top under the free atom's energy plus 0.3 eV as passable, it gave 4 of 5 reported outcomes (3 of them inferred with DFT's help), but not the only one that was blocked, Au at bilayer silica. For K on graphene it gave a binding 46% (0.46 eV) stronger, and a height just over 7% lower, than those on graphite, against marks of 25% and 7%. It met our marks on 6 bond lengths in graphene's holes (1.2% off on average; 4 are EXAFS fits of N-doped carbon powders) and on adatoms' sites and magnetism (5 of 6 right, but not Co's site). The search can miss a lower path or minimum. A second one, with other random starts and twice the effort, moved 5 of 58 random cases' barriers by over 0.1 eV: one down by 0.4 eV (53%), and four up by 8 to 14%. Another learned potential led DFT to a barrier over 0.1 eV lower in 2 of 27 (by 4 to 5%), and to such a deeper minimum in 1 of 28 (by 7% of its binding). Cells about twice as large moved 10 barriers by 0.05 eV on average (1.5% of their mean, but 45% of the smallest), and their binding energies by up to 7%, though the cases that depend most on the k-mesh weren't among them. In 4 cases VASP, on the same structures, differed by up to 0.02 eV in the barrier (at most 8%) and up to 0.13 eV in the binding energy (29% of that one)."], "members": [{"member": "monolayer 1H-MoSe₂", "r²SCAN+rVV10": 2.92, "HSE06+rVV10": 3.02, "rev-vdW-DF2": 2.91, "RPBE": 2.31}, {"member": "monolayer 1H-MoS₂", "r²SCAN+rVV10": 2.93, "HSE06+rVV10": 3.01, "rev-vdW-DF2": 2.92, "RPBE": 2.32}, {"member": "monolayer 1H-MoTe₂", "r²SCAN+rVV10": 3.09, "HSE06+rVV10": 3.23, "rev-vdW-DF2": 3.09, "RPBE": 2.51}, {"member": "monolayer 1H-NbS₂", "rev-vdW-DF2": 3.55, "r²SCAN+rVV10": 3.35, "RPBE": 2.91}, {"member": "monolayer 1H-TaS₂", "rev-vdW-DF2": 3.16, "r²SCAN+rVV10": 2.96, "RPBE": 2.49}, {"member": "monolayer 1H-WSe₂", "r²SCAN+rVV10": 2.7, "HSE06+rVV10": 2.73, "rev-vdW-DF2": 2.72, "RPBE": 2.11}, {"member": "monolayer 1H-WS₂", "r²SCAN+rVV10": 2.68, "HSE06+rVV10": 2.7, "rev-vdW-DF2": 2.7, "RPBE": 2.08}, {"member": "monolayer 1T-HfSe₂", "note": "The finer k-mesh moved r²SCAN+rVV10's barrier from 1.13 to 1.37 eV, so it probably depends on the cell's size too. On that mesh the guest leaves a band partly filled, which at this coverage costs an energy that a lone atom wouldn't pay.", "r²SCAN+rVV10": 2.45, "HSE06+rVV10": 2.47, "rev-vdW-DF2": 2.33, "RPBE": 1.89}, {"member": "monolayer 1T-HfS₂", "r²SCAN+rVV10": 2.55, "HSE06+rVV10": 2.55, "rev-vdW-DF2": 2.45, "RPBE": 1.98}, {"member": "monolayer 1T-PtSe₂", "note": "In r²SCAN+rVV10 a minimum with an atom of the sheet out of its place lies 0.21 eV deeper.", "r²SCAN+rVV10": 3.59, "HSE06+rVV10": 3.44, "rev-vdW-DF2": 3.49, "RPBE": 2.76}, {"member": "monolayer 1T-PtS₂", "note": "In r²SCAN+rVV10 a minimum with an atom of the sheet out of its place lies 0.68 eV deeper.", "r²SCAN+rVV10": 3.33, "HSE06+rVV10": 3.23, "rev-vdW-DF2": 3.21, "RPBE": 2.5}, {"member": "monolayer 1T-SnS₂", "note": "In r²SCAN+rVV10 a minimum with an atom of the sheet out of its place lies 0.35 eV deeper.", "r²SCAN+rVV10": 4.21, "HSE06+rVV10": 3.61, "rev-vdW-DF2": 4.69, "RPBE": 3.93}, {"member": "monolayer 1T-TiS₂", "note": "In r²SCAN+rVV10 a minimum away from the opening lies 0.14 eV deeper.", "r²SCAN+rVV10": 3.0, "HSE06+rVV10": 2.73, "rev-vdW-DF2": 3.13, "RPBE": 2.56}, {"member": "monolayer 1T-ZrS₂", "r²SCAN+rVV10": 2.8, "HSE06+rVV10": 2.51, "rev-vdW-DF2": 3.09, "RPBE": 2.48}, {"member": "monolayer GaS", "r²SCAN+rVV10": 2.9, "HSE06+rVV10": 2.3, "rev-vdW-DF2": 3.36, "RPBE": 2.66}, {"member": "monolayer GaSe", "r²SCAN+rVV10": 3.12, "HSE06+rVV10": 2.53, "rev-vdW-DF2": 3.55, "RPBE": 2.87}, {"member": "monolayer InSe", "r²SCAN+rVV10": 2.58, "HSE06+rVV10": 2.18, "rev-vdW-DF2": 2.94, "RPBE": 2.31}], "agreement": {"margin": 0.1, "all methods": {"on_each_member's_sign": {"agree": 17, "disagree": 0}, "on_each_pair's_order": {"agree": 78, "disagree": 29, "too_close_to_tell": 29}}, "rev-vdW-DF2 against r²SCAN+rVV10": {"on_each_member's_sign": {"agree": 17, "disagree": 0}, "on_each_pair's_order": {"agree": 100, "disagree": 6, "too_close_to_tell": 30}, "mean_difference": 0.125, "mean_absolute_difference_as_percent_of_the_mean_size": 6.0, "mean_absolute_difference_in_changes_between_members_as_percent_of_their_mean_size": 52.1}, "RPBE against r²SCAN+rVV10": {"on_each_member's_sign": {"agree": 17, "disagree": 0}, "on_each_pair's_order": {"agree": 96, "disagree": 8, "too_close_to_tell": 32}, "mean_difference": -0.499, "mean_absolute_difference_as_percent_of_the_mean_size": 16.6, "mean_absolute_difference_in_changes_between_members_as_percent_of_their_mean_size": 45.0}, "HSE06+rVV10 against r²SCAN+rVV10": {"on_each_member's_sign": {"agree": 15, "disagree": 0}, "on_each_pair's_order": {"agree": 72, "disagree": 11, "too_close_to_tell": 22}, "mean_difference": -0.174, "mean_absolute_difference_as_percent_of_the_mean_size": 7.6, "mean_absolute_difference_in_changes_between_members_as_percent_of_their_mean_size": 62.8}}}]}